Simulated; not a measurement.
{"formula": "URu4B4", "space_group": "I4_1/acd", "property": "electric field gradients and quadrupole couplings", "method": {"name": "r²SCAN", "program": "dft", "known_error": "In our tests on 74 crystals, none a known magnet or with a U, 83 quadrupole couplings lay typically 10% from the measured ones, but small ones can be far off, and in four salts with nearly degenerate d orbitals Fe's Mössbauer splittings were mostly 1.6 to 3 times too large."}, "notes": ["The gradients are for atoms at rest. Vzz is the tensor's principal value of largest size. A coupling is the size of eQVzz/h, for the isotope's tabulated quadrupole moment Q (Stone, IAEA, INDC(NDS)-0833, 2021).", "Spin–orbit coupling is left out, which can move the gradients at and beside U. In our tests it moved some heavy elements' by next to nothing, and Bi's in Bi₂Se₃ by over half.", "The gradients are those of the magnetic state, whose order, uneven filling of the orbitals or slight distortion can give a site a gradient or an asymmetry that the structure's symmetry forbids. Where it makes a site's atoms differ, the largest is given. An NQR line leaves out the hyperfine field of that order, which would split it.", "The remaining notes are on the crystal's structure and ground state.", "A partly filled 5f shell has several states in r²SCAN, and a calculation can end in one that is up to 0.1 eV per atom above the lowest, with another gap and another ranking of the magnetic orders. In our tests, r²SCAN's volumes for metals with moments on uranium ran from 4% too small to 7% too large.", "DFT can miss strong correlation in the 5f bands of uranium, so the real states at the Fermi level may be quite different.", "r²SCAN can give a metal moments that are too large, or that the real one lacks, and can choose the wrong order."], "caution": "Some of these results are doubtful; see the notes after them.", "structure": {"origin_choice": 2, "cell": {"a": 7.467, "c": 15.031}, "sites": [["U", "8b", 0, 0.25, 0.125], ["Ru", "32g", 0.1137, 0.1004, 0.4363], ["B", "32g", 0.1434, 0.0821, 0.2928]], "relaxed_in": "r²SCAN", "starting_structure": "a measured one from the Crystallography Open Database"}, "values": {"sites": {"U": {"Vzz_1e21_V_per_m2": null}, "Ru": {"Vzz_1e21_V_per_m2": -4.46, "asymmetry": 0.89, "isotope": "101Ru", "quadrupole_coupling_size_MHz": 49.6, "highest_NQR_line_MHz": 13.4}, "B": {"Vzz_1e21_V_per_m2": 0.45, "asymmetry": 0.78, "Vzz_axis": "at 72° to its shortest bond (to B)", "isotope": "11B", "quadrupole_coupling_size_MHz": 0.44, "highest_NQR_line_MHz": 0.241}}}, "ground_state": {"method": "r²SCAN", "program": "dft", "energy_above_hull_meV_per_atom": 0, "magnetic_order": "antiferromagnetic"}, "notes_on_the_results": {"notes": ["In 10²¹ V/m², Vzz comes out as +13.2 (asymmetry 0.03) at U. That isn't given as a value, since the f shell may be partly filled, and this calculation can't be relied on for which of its orbitals are filled.", "By Löwdin's projections, B's p orbital along the axis of Vzz holds 0.82 electrons, and the two across it 0.85 each on average. These counts move charge from anions to cations, so they compare only between sites with like neighbours, and to about 0.03 electron. In our tests an imbalance of under 0.2 electron followed the gradient poorly.", "At Ru, a coarser mesh of k-points may change the gradient by up to a quarter, or by 0.04 × 10²¹ V/m² where it is small.", "Where the asymmetry is near 1, Vzz's sign and axis say little.", "The remaining notes are on the crystal's structure and ground state.", "The ground state's moments on uranium are the spins alone, without the orbital moments that spin–orbit coupling brings. The real moments on uranium, and their order, may be quite different, and in many such metals they vanish.", "Spin–orbit coupling takes the ground state's density of states at the Fermi level from 0.06 to 0.14 per eV per atom."]}, "run_times": {"this_property": ["r²SCAN single point with electric field gradients, 2 runs (36 atoms, spin-polarised): 1.8 min (147 k-points) and 3.5 min (245 k-points) on 16 vCPUs (AMD EPYC).", "r²SCAN single point (36 atoms, 245 k-points, spin-polarised): 3.1 min on 16 vCPUs (AMD EPYC).", "Together these used 2.3 vCPU-hours."]}}